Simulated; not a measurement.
{"formula": "Mg6Al7", "space_group": "R-3m", "property": "core-level shift in X-ray photoemission", "of": {"line": "Mg 2p", "reference": "magnesium, in space group 194"}, "method": {"name": "r²SCAN without spin–orbit coupling, with a core electron lifted to the Fermi level on one atom in a supercell of 52 atoms, and the valence electrons relaxed (ΔSCF). Our own script subtracts the reference crystal's result", "program": "VASP 6.6.1", "known_error": "In our tests on 43 lines of metals it missed the measured shifts by 0.3 eV on average, and Pd's and Pt's in intermetallics were about 0.6 too high."}, "notes": ["The sites of Mg are numbered as the structure lists them, and a value without a site is the mean over its atoms.", "A positive shift is a higher binding energy than the reference's. The initial-state part is from the level's depth in the ground state, and the screening part is positive where the hole is screened less well than in the reference. Satellites, vibrations and surfaces are left out.", "The level's depth is from the crystal's own cell, and the screening part from two runs of the supercell with the same settings, with the hole and without. There the hole's atom is a species of its own, and the others may have softer PAW files.", "The reference was calculated at its measured structure."], "values": {"binding_energy_from_the_fermi_level_eV": 49.64, "binding_energy_shift_eV": 0.14, "initial_state_part_eV": 0.03, "screening_part_eV": 0.11, "binding_energy_from_the_fermi_level_by_site_eV": {"Mg1": 49.65, "Mg2": 49.84, "Mg3": 49.43}, "binding_energy_shift_by_site_eV": {"Mg1": 0.15, "Mg2": 0.34, "Mg3": -0.07}, "initial_state_part_by_site_eV": {"Mg1": 0.04, "Mg2": 0.21, "Mg3": -0.16}, "screening_part_by_site_eV": {"Mg1": 0.11, "Mg2": 0.14, "Mg3": 0.09}, "counted_from": "the Fermi level", "reference_counted_from": "the Fermi level"}, "structure": {"cell": {"a": 5.403, "c": 29.415}, "sites": [["Mg", "6c", 0, 0, 0.1656], ["Mg", "6c", 0, 0, 0.3488], ["Mg", "6c", 0, 0, 0.4515], ["Al", "3a", 0, 0, 0], ["Al", "18h", 0.1653, 0.8347, 0.7424]], "relaxed_in": "r²SCAN", "starting_structure": "a calculated one from the Alexandria database"}, "ground_state": {"method": "r²SCAN", "program": "our DFT code", "energy_above_hull_meV_per_atom": 4, "magnetic_order": "none"}, "run_times": {"this_property": ["VASP, r²SCAN ground state with its core levels, 2 runs: 19 s (2 atoms, 5,733 k-points) and 82 s (13 atoms, 400 k-points) on 16 vCPUs (AMD EPYC).", "VASP, r²SCAN ΔSCF core-level binding energy from a ground state and a core-hole run, 4 runs: from 2.1 min (36 atoms, 48 k-points) to 4.0 min (52 atoms, 3×3×3 k-mesh) on 16 vCPUs (AMD EPYC), summing to 12 min.", "Together these used 3.6 vCPU-hours.", "Its runs, timed or not, include those on its reference."]}}